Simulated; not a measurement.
{"formula": "VFe4Pt5", "space_group": "P4/mmm", "property": "electric field gradients and quadrupole couplings", "method": {"name": "r²SCAN", "program": "dft", "known_error": "These runs use the DFT code's usual PAW data, as the ground state did."}, "notes": ["The gradients are for atoms at rest. Vzz is the tensor's principal value of largest size. A coupling is the size of eQVzz/h, for the isotope's tabulated quadrupole moment Q (Stone, IAEA, INDC(NDS)-0833, 2021). A site's number counts its element's sites in the structure's order.", "Spin–orbit coupling is left out, which can move the gradients at and beside Pt. In our tests it moved some heavy elements' by next to nothing, and Bi's in Bi₂Se₃ by over half.", "The gradients are those of the magnetic state, whose order, uneven filling of the orbitals or slight distortion can give a site a gradient or an asymmetry that the structure's symmetry forbids. Where it makes a site's atoms differ, the largest is given. An NQR line leaves out the hyperfine field of that order, which would split it.", "The remaining notes are on the crystal's structure and ground state.", "r²SCAN puts the magnetic metals Cr, Fe and Co too low in energy beside many of their compounds, so one that has been made can seem unstable, most of all where that element is among its competing phases.", "r²SCAN can give a metal moments that are too large, or that the real one lacks, and can choose the wrong order."], "caution": "Some of these results are doubtful; see the notes after them.", "structure": {"cell": {"a": 2.722, "c": 18.79}, "sites": [["V", "1a", 0, 0, 0], ["Fe", "2g", 0, 0, 0.2017], ["Fe", "2g", 0, 0, 0.4005], ["Pt", "1d", 0.5, 0.5, 0.5], ["Pt", "2h", 0.5, 0.5, 0.0992], ["Pt", "2h", 0.5, 0.5, 0.3009]], "relaxed_in": "r²SCAN", "starting_structure": "a calculated one from the Alexandria database"}, "values": {"sites": {"V": {"Vzz_1e21_V_per_m2": 1.71, "asymmetry": 0.0, "isotope": "51V", "quadrupole_coupling_size_MHz": 2.15, "highest_NQR_line_MHz": 0.462}, "Fe1": {"Vzz_1e21_V_per_m2": 3.64, "asymmetry": 0.0}, "Fe2": {"Vzz_1e21_V_per_m2": 2.76, "asymmetry": 0.0}, "Pt1": {"Vzz_1e21_V_per_m2": 7.61, "asymmetry": 0.0, "Vzz_axis": "along c"}, "Pt2": {"Vzz_1e21_V_per_m2": 4.28, "asymmetry": 0.0, "Vzz_axis": "along c"}, "Pt3": {"Vzz_1e21_V_per_m2": 6.74, "asymmetry": 0.0, "Vzz_axis": "along c"}}}, "ground_state": {"method": "r²SCAN", "program": "dft", "energy_above_hull_meV_per_atom": 33, "magnetic_order": "antiferromagnetic"}, "notes_on_the_results": {"notes": ["At Pt2, a coarser mesh of k-points changes the gradient by 9%.", "By Löwdin's projections in the DFT code, Pt1's d orbitals hold 9.05 electrons, and dxy + dx²−y² − (dxz + dyz)/2 − dz² is −0.05, with z along the axis of Vzz; Pt2's d orbitals hold 8.94 electrons, and dxy + dx²−y² − (dxz + dyz)/2 − dz² is −0.03, with z along the axis of Vzz; Pt3's d orbitals hold 9.06 electrons, and dxy + dx²−y² − (dxz + dyz)/2 − dz² is −0.06, with z along the axis of Vzz. These counts move charge from anions to cations, so they compare only between sites with like neighbours, and to about 0.03 electron. A positive imbalance makes Vzz more positive, but uneven p orbitals, which aren't counted, often outweigh it.", "The gradient at Pt1, Pt2 and Pt3 is what is left of large parts that cancel.", "At V, Fe1 and Fe2, a coarser mesh of k-points may change the gradient by up to a quarter, or by 0.04 × 10²¹ V/m² where it is small.", "We haven't compared a gradient at Pt1, Pt2 and Pt3 with measurement, so the known error doesn't cover it."]}, "run_times": {"this_property": ["r²SCAN single point with electric field gradients (20 atoms, 676 k-points, spin-polarised): 64 s on 16 vCPUs (AMD EPYC).", "r²SCAN single point with electric field gradients on a coarser k-mesh as a check (20 atoms, 324 k-points, spin-polarised): 6.6 min on 4 vCPUs (Intel Xeon).", "r²SCAN single point (20 atoms, 338 k-points, spin-polarised): 58 s on 16 vCPUs (AMD EPYC).", "Together these used 59 vCPU-minutes."]}}